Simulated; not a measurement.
{"formula": "Cu2B2SeS3", "space_group": "C2", "property": "Seebeck coefficient against doping and temperature", "of": {"carriers": "electrons"}, "method": {"name": "Boltzmann equation at a constant relaxation time, on HSE06's bands with spin–orbit coupling, as our own script fitted them to its levels and r²SCAN's", "program": "The DFT code and BoltzTraP2 26.3.1"}, "notes": ["BoltzTraP2 interpolated the bands from 373 k-points that symmetry leaves distinct, and misses further points near the edges by about 1 meV.", "Each mass is that of one parabolic band with as many electrons and the same conductivity or Seebeck coefficient.", "The values without an axis are for grains of all orientations side by side. In so low a symmetry the axes are the conductivity's principal ones, which are found anew at each doping and temperature.", "While one sign of carrier conducts, the coefficient depends on how the relaxation time changes with energy, and not on its length. The second set of values has scattering in proportion to the density of states, which in doped crystals missed measurements by more, nearly always falling short, and sometimes had the wrong sign.", "Doping only moves the Fermi level in the static crystal's bands, which is crude at 10²¹ per cm³. Phonon drag and polarons are left out, and whether the crystal can be so doped or so heated isn't calculated.", "The remaining notes are on the crystal's structure and ground state.", "r²SCAN puts Cu's and Ag's filled d levels too high, so such a compound's gap is typically 0.6 to 1.1 eV too narrow, and can close."], "caution": "Some of these results are doubtful; see the notes after them.", "values": {"net_doping_per_cm3": [1e+18, 1e+19, 1e+20, 1e+21], "seebeck_coefficient_microvolt_per_K": {"300 K": [-383, -194, -69, -33], "600 K": [-489, -296, -144, -62], "900 K": [-570, -375, -205, -88]}, "seebeck_coefficient_with_scattering_by_density_of_states_microvolt_per_K": {"300 K": [-332, -151, -19, -3], "600 K": [-419, -226, -61, -10], "900 K": [-475, -279, -104, -21]}, "seebeck_coefficient_by_axis_microvolt_per_K": {"best conducting": {"300 K": [-382, -193, -69, -29], "600 K": [-487, -294, -142, -56], "900 K": [-566, -372, -201, -82]}, "second": {"300 K": [-382, -193, -64, -39], "600 K": [-482, -289, -134, -73], "900 K": [-558, -363, -192, -100]}, "third": {"300 K": [-386, -198, -78, -32], "600 K": [-501, -308, -160, -58], "900 K": [-591, -396, -226, -82]}}, "conductivity_over_relaxation_time_1e18_per_ohm_m_s": {"300 K": [0.068, 0.67, 6.3, 57], "600 K": [0.065, 0.65, 6.2, 55], "900 K": [0.063, 0.62, 6.0, 52]}, "conductivity_over_relaxation_time_by_axis_1e18_per_ohm_m_s": {"best conducting": {"300 K": [0.079, 0.78, 7.3, 62], "600 K": [0.075, 0.75, 7.1, 59], "900 K": [0.072, 0.71, 6.9, 56]}, "second": {"300 K": [0.078, 0.77, 7.1, 55], "600 K": [0.073, 0.73, 6.7, 54], "900 K": [0.068, 0.67, 6.3, 53]}, "third": {"300 K": [0.046, 0.46, 4.6, 53], "600 K": [0.047, 0.47, 4.8, 50], "900 K": [0.048, 0.49, 5.0, 48]}}, "fermi_level_above_the_conduction_band_bottom_eV": {"300 K": [-0.05, 0.02, 0.17, 0.49], "600 K": [-0.16, -0.03, 0.15, 0.48], "900 K": [-0.29, -0.11, 0.11, 0.46]}, "conductivity_mass_in_electron_masses": {"300 K": [0.42, 0.42, 0.45, 0.5], "600 K": [0.43, 0.43, 0.45, 0.52], "900 K": [0.45, 0.45, 0.47, 0.54]}, "seebeck_mass_in_electron_masses": {"300 K": [0.42, 0.42, 0.51, 1.1], "600 K": [0.48, 0.49, 0.62, 1.1], "900 K": [0.6, 0.61, 0.72, 1.0]}, "highest_power_factor_over_relaxation_time_1e10_W_per_m_K2_s": {"300 K": 6.3, "600 K": 22, "900 K": 42}, "doping_at_that_power_factor_per_cm3": {"300 K": 9e+20, "600 K": 7e+20, "900 K": 7e+20}, "seebeck_coefficient_at_that_power_factor_microvolt_per_K": {"300 K": -35, "600 K": -74, "900 K": -104}, "with_a_coefficient_of_at_least_100_microvolt_per_K": {"highest_power_factor_over_relaxation_time_1e10_W_per_m_K2_s": {"300 K": 2.8, "600 K": 20}, "doping_at_that_power_factor_per_cm3": {"300 K": 3e+19, "600 K": 3e+20}, "seebeck_coefficient_at_that_power_factor_microvolt_per_K": {"300 K": -121, "600 K": -101}}, "gap_of_these_bands_eV": 2.56}, "structure": {"cell": {"a": 10.436, "b": 5.014, "c": 5.116, "beta": 118.37}, "sites": [["Cu", "4c", 0.1335, 0, 0.8728], ["B", "4c", 0.1283, 0.5226, 0.3879], ["Se", "2a", 0, 0.3104, 0], ["S", "2b", 0, 0.7168, 0.5], ["S", "4c", 0.2499, 0.7674, 0.3059]], "relaxed_in": "r²SCAN", "starting_structure": "a calculated one from the Open Quantum Materials Database"}, "ground_state": {"method": "r²SCAN", "program": "dft", "energy_above_hull_meV_per_atom": 21, "magnetic_order": "none"}, "notes_on_the_results": {"notes": ["The bands are r²SCAN's, corrected by a fit to HSE06's own levels at 55 k-points. Near the edges the fit misses a point that is left out of it by about 3 meV, on average.", "The bands have a gap of 2.56 eV, against a gap of 1.80 eV in r²SCAN with spin–orbit coupling.", "Within 0.3 eV of their bottom, the conduction bands have minima at Γ (one valley) and at a point near k = (1, 0.24, 0) (2 valleys, 0.21 eV higher). Here k is in the reciprocal axes of the conventional cell. Valleys with a barrier of under 15 meV between them count as one.", "The highest power factor is sought among the dopings of 10¹⁷ to 10²¹ per cm³ that give the coefficient the carriers' own sign, and leave the Fermi level within 0.5 eV of the gap. At 300 and 600 K its coefficient is under 100 μV/K in size, so the carriers' own conduction of heat would leave a poor thermoelectric."], "on_the_method": {"known_error": "In our only tests with gaps over 1 eV in r²SCAN, on three oxides and TiCoSb, whose gaps reach 2.2 eV, it fell short of all 14 measured coefficients, typically by a third."}}, "run_times": {"this_property": ["r²SCAN+SOC single point with band energies, 5 runs (8 atoms, 75 k-points): from 11 s (bands at 17 k-points) to 27 s (bands at 144 k-points) on 16 vCPUs (AMD EPYC), summing to 97 s.", "r²SCAN+SOC single point with band energies, 2 runs (8 atoms, 75 k-points): 19 s (bands at 9 k-points) and 21 s (bands at 4 k-points) on 4 vCPUs (AMD EPYC).", "Gaussian-process model of a hybrid's correction to the bands, 3 runs: 2 to 3 s each on 4 vCPUs (AMD EPYC), summing to 8 s.", "HSE06+SOC single point with band energies, 2 runs (8 atoms, 48 k-points, light settings): 1.9 min (bands at 17 k-points) and 2.1 min (bands at 21 k-points) on 16 vCPUs (AMD EPYC).", "BoltzTraP2, band interpolation and Boltzmann transport (8 atoms, 14 bands, 373 irreducible k-points): 12 s on 4 vCPUs (AMD EPYC).", "BoltzTraP2, band interpolation and search for valleys (8 atoms, 14 bands, 373 irreducible k-points): 6 s on 4 vCPUs (AMD EPYC).", "Together these used 95 vCPU-minutes."]}}